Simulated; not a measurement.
{"formula": "Sr2CdBiSb", "space_group": "Cmc2_1", "property": "orbital make-up of the electronic states", "method": {"name": "r²SCAN+rVV10, with Löwdin's projections of the states", "program": "our DFT code", "known_error": "In our tests on 61 crystals, our DFT code and VASP agreed within 0.05 eV on a centre and 1 point on a share nine times in ten, but another choice of orbitals often changes a share by 10 to 60% of itself, and typically moves a centre by 0.1 eV, or by 0.3 for an early metal's d and 0.7 for a metal's p."}, "notes": ["Our DFT code projects the states on free atoms' orbitals, made orthogonal by Löwdin's method, and our own script averages over energy, so counts and shares are approximate.", "A shell's centre is the mean energy of the middle 80% of its filled states, over all its element's atoms, and its marks are the means around their 10% and 90% points. Its count includes its share of the bonds, so a formally empty shell has one too.", "In our tests against measurement (in arXiv:1505.05245 and arXiv:2007.11150), r²SCAN put the d states of Zn and Cd 1.6 to 3.2 eV too high.", "Energies are from the valence-band top, and states are counted down to −17 eV. A shell may have gaps between its marks, so its centre is a mean and needn't be a level. Weight in a distant band can pull a mark far out, and the centre too.", "The shares of the highest filled and the lowest empty state are means over any states that are degenerate with them. Those within 0.3 eV can differ, since a flatter band nearby can outweigh that state.", "The rest of the states lies in shells that aren't named, such as most elements' outer s, or in no orbital, as between the atoms. At the lowest empty state it is so large that the named shells are a poor description. Most metals' empty p shells aren't projected on, so their neighbours' counts and shares take in part of that weight.", "The empty d shell of Sr is projected on for the shares, and not for the counts.", "The d shell of Sr is wide enough to take in part of the neighbours' states, so its weight in the filled states can be too high.", "These states are calculated without spin–orbit coupling, which would split Bi 6p and Sb 5p, and could mix or swap the make-up of the band edges.", "The remaining notes are on the crystal's structure and ground state.", "The ground state's two gaps alone don't show whether spin–orbit coupling has inverted the bands.", "Without spin–orbit coupling, the gap in r²SCAN+rVV10 of a compound of Pb, Bi or Po can be far wider than the real one, as it is in PbTe and Bi₂Te₃.", "With spin–orbit coupling a gap in r²SCAN+rVV10 is usually too narrow, unless the bands are inverted, so it needn't be nearer the real one than the gap without."], "structure": {"cell": {"a": 4.819, "b": 18.21, "c": 7.729}, "sites": [["Sr", "4a", 0, 0.0232, 0], ["Sr", "4a", 0, 0.1988, 0.3156], ["Cd", "4a", 0, 0.4064, 0.1618], ["Bi", "4a", 0, 0.1745, 0.7649], ["Sb", "4a", 0, 0.4343, 0.7841]], "relaxed_in": "r²SCAN+rVV10", "starting_structure": "a calculated one from the Open Quantum Materials Database"}, "values": {"filled_shells": {"Cd 4d": {"electrons_per_atom": 10.0, "centre_eV": -9.0, "lower_mark_eV": -9.4, "upper_mark_eV": -8.6}, "Bi 6s": {"electrons_per_atom": 1.8, "centre_eV": -10.51, "lower_mark_eV": -10.8, "upper_mark_eV": -8.0}, "Bi 6p": {"electrons_per_atom": 4.7, "centre_eV": -1.67, "lower_mark_eV": -3.5, "upper_mark_eV": -0.8}, "Sb 5s": {"electrons_per_atom": 1.8, "centre_eV": -8.9, "lower_mark_eV": -9.6, "upper_mark_eV": -6.7}, "Sb 5p": {"electrons_per_atom": 4.8, "centre_eV": -1.85, "lower_mark_eV": -3.7, "upper_mark_eV": -0.8}}, "shares_within_0.3_eV_of_the_valence_band_top_percent": {"Bi 6p": 43, "Sb 5p": 40, "Sr 4d": 13, "Cd 4d": 1, "the rest": 3}, "shares_within_0.3_eV_of_the_conduction_band_bottom_percent": {"Sr 4d": 46, "Sb 5p": 10, "Bi 6p": 8, "Bi 6s": 6, "Sb 5s": 2, "the rest": 28}, "shares_of_the_highest_filled_state_percent": {"Bi 6p": 47, "Sb 5p": 40, "Sr 4d": 9, "Cd 4d": 1, "the rest": 2}, "shares_of_the_lowest_empty_state_percent": {"Sr 4d": 23, "Bi 6s": 13, "Sb 5p": 12, "Sb 5s": 5, "Bi 6p": 4, "the rest": 43}}, "ground_state": {"method": "r²SCAN+rVV10", "program": "our DFT code", "energy_above_hull_meV_per_atom": 0, "magnetic_order": "none"}, "run_times": {"this_property": ["Our DFT code, r²SCAN+rVV10 single point with density of states, 2 runs (10 atoms, 196 k-points, 1,008-point k-mesh for the density of states): 2.0 to 2.2 min each on 16 vCPUs (Intel Xeon).", "Of these, the runs added for the analysis of the shells (methods run: r²SCAN+rVV10) used 32 vCPU-minutes.", "Of these, the runs added for the analysis of the band edges (methods run: r²SCAN+rVV10) used 35 vCPU-minutes.", "A calculation may also rest on runs that weren't added for it."]}}